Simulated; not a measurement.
{"formula": "Tl3MnSn2Se6", "space_group": "C2/m", "property": "electric field gradients and quadrupole couplings", "method": {"name": "r²SCAN+rVV10", "program": "dft", "known_error": "In our tests on 74 crystals, none a known magnet or with a U, 83 quadrupole couplings lay typically 10% from the measured ones, but small ones can be far off, and in four salts with nearly degenerate d orbitals Fe's Mössbauer splittings were mostly 1.6 to 3 times too large."}, "notes": ["The gradients are for atoms at rest. Vzz is the tensor's principal value of largest size. A coupling is the size of eQVzz/h, for the isotope's tabulated quadrupole moment Q (Stone, IAEA, INDC(NDS)-0833, 2021). A site's number counts its element's sites in the structure's order.", "Spin–orbit coupling is left out, which can move the gradients at and beside Tl and Sn. In our tests it moved some heavy elements' by next to nothing, and Bi's in Bi₂Se₃ by over half.", "We haven't compared a gradient at Tl1 and Tl2 with measurement, so the known error doesn't cover it.", "The gradients are those of the magnetic state, whose order, uneven filling of the orbitals or slight distortion can give a site a gradient or an asymmetry that the structure's symmetry forbids. Where it makes a site's atoms differ, the largest is given. An NQR line leaves out the hyperfine field of that order, which would split it.", "The remaining notes are on the crystal's structure and ground state.", "Without a U, r²SCAN+rVV10 can turn an insulating sulfide or selenide with moments into a metal, as r²SCAN did GaV₄S₈ in our tests, though most such metals had no gap in HSE06 either.", "r²SCAN+rVV10 can give a metal moments that are too large, or that the real one lacks, and can choose the wrong order."], "caution": "Some of these results are doubtful; see the notes after them.", "values": {"sites": {"Tl1": {"Vzz_1e21_V_per_m2": -10.1, "asymmetry": 0.07}, "Tl2": {"Vzz_1e21_V_per_m2": -10.5, "asymmetry": 0.11}, "Mn": {"Vzz_1e21_V_per_m2": -0.43, "asymmetry": 0.05, "Vzz_axis": "towards a neighbouring Se", "isotope": "55Mn", "quadrupole_coupling_size_MHz": 3.46, "highest_NQR_line_MHz": 1.04}, "Sn": {"Vzz_1e21_V_per_m2": 1.22, "asymmetry": 0.15}, "Se1": {"Vzz_1e21_V_per_m2": -14.0, "asymmetry": 0.03}, "Se2": {"Vzz_1e21_V_per_m2": -13.7, "asymmetry": 0.09}}}, "structure": {"cell": {"a": 6.888, "b": 11.931, "c": 7.96, "beta": 106.59}, "sites": [["Tl", "2a", 0, 0, 0], ["Tl", "4g", 0, 0.3314, 0], ["Mn", "2d", 0, 0.5, 0.5], ["Sn", "4h", 0, 0.1663, 0.5], ["Se", "4i", 0.2406, 0, 0.6978], ["Se", "8j", 0.2289, 0.3371, 0.6998]], "relaxed_in": "r²SCAN+rVV10", "starting_structure": "a calculated one from the Alexandria database"}, "ground_state": {"method": "r²SCAN+rVV10", "program": "dft", "energy_above_hull_meV_per_atom": 16, "magnetic_order": "antiferromagnetic"}, "notes_on_the_results": {"notes": ["At Mn, a coarser mesh of k-points changes the gradient by 6%.", "By Löwdin's projections, Mn's d orbitals hold 5.35 electrons, and dxy + dx²−y² − (dxz + dyz)/2 − dz² is −0.01, with z along the axis of Vzz. These counts move charge from anions to cations, so they compare only between sites with like neighbours, and to about 0.03 electron. A positive imbalance makes Vzz more positive, but uneven p orbitals, which aren't counted, often outweigh it.", "At Tl1, Tl2, Sn, Se1 and Se2, a coarser mesh of k-points may change the gradient by up to a quarter, or by 0.04 × 10²¹ V/m² where it is small."]}, "run_times": {"this_property": ["r²SCAN+rVV10 single point with electric field gradients, 2 runs (24 atoms, spin-polarised): 1.9 min (147 k-points) and 4.2 min (360 k-points) on 16 vCPUs (Intel Xeon).", "r²SCAN+rVV10 single point (24 atoms, 147 k-points, spin-polarised): 2.7 min on 16 vCPUs (Intel Xeon).", "Together these used 2.3 vCPU-hours."]}}